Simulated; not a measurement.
{"formula": "La4SbTeS2", "space_group": "Imma", "property": "electric field gradients and quadrupole couplings", "method": {"name": "r²SCAN+rVV10", "program": "dft", "known_error": "In our tests on 74 crystals, 83 quadrupole couplings of various elements lay typically 10% from the measured ones, and within 25% four times in five, though small ones can be far off."}, "notes": ["The gradients are for atoms at rest. Vzz is the tensor's principal value of largest size. A coupling is the size of eQVzz/h, for the isotope's tabulated quadrupole moment Q (Stone, IAEA, INDC(NDS)-0833, 2021). A site's number counts its element's sites in the structure's order.", "Spin–orbit coupling is left out, which can move the gradients at and beside Sb and Te. In our tests it moved some heavy elements' by next to nothing, and Bi's in Bi₂Se₃ by over half."], "caution": "Some of these results are doubtful; see the notes after them.", "values": {"sites": {"La1": {"Vzz_1e21_V_per_m2": -2.46, "asymmetry": 0.38, "isotope": "139La", "quadrupole_coupling_size_MHz": 12.2, "highest_NQR_line_MHz": 2.58}, "La2": {"Vzz_1e21_V_per_m2": 2.68, "asymmetry": 0.21, "isotope": "139La", "quadrupole_coupling_size_MHz": 13.4, "highest_NQR_line_MHz": 2.85}, "Sb": {"Vzz_1e21_V_per_m2": -1.14, "asymmetry": 0.69, "Vzz_axis": "at 49° to its shortest bond (to La)", "isotope": "121Sb", "quadrupole_coupling_size_MHz": 14.9, "highest_NQR_line_MHz": 4.16}, "Te": {"Vzz_1e21_V_per_m2": -4.09, "asymmetry": 0.16}, "S1": {"Vzz_1e21_V_per_m2": -0.53, "asymmetry": 0.09, "isotope": "33S", "quadrupole_coupling_size_MHz": 0.898, "highest_NQR_line_MHz": 0.449}, "S2": {"Vzz_1e21_V_per_m2": -0.48, "asymmetry": 0.31, "isotope": "33S", "quadrupole_coupling_size_MHz": 0.805, "highest_NQR_line_MHz": 0.409}}}, "structure": {"cell": {"a": 8.687, "b": 8.798, "c": 12.373}, "sites": [["La", "8h", 0, 0.0233, 0.7418], ["La", "8i", 0.2336, 0.25, 0.5115], ["Sb", "4a", 0, 0, 0], ["Te", "4c", 0.25, 0.25, 0.25], ["S", "4b", 0, 0, 0.5], ["S", "4d", 0.25, 0.25, 0.75]], "relaxed_in": "r²SCAN+rVV10", "starting_structure": "a calculated one from the Alexandria database"}, "ground_state": {"method": "r²SCAN+rVV10", "program": "dft", "energy_above_hull_meV_per_atom": 41, "magnetic_order": "none"}, "notes_on_the_results": {"notes": ["At Sb, a coarser mesh of k-points changes the gradient by 22%.", "By Löwdin's projections, Sb's p orbital along the axis of Vzz holds 1.29 electrons, and the two across it 1.29 each on average. These counts move charge from anions to cations, so they compare only between sites with like neighbours, and to about 0.03 electron. In our tests an imbalance of under 0.2 electron followed the gradient poorly.", "At La1, La2, Te, S1 and S2, a coarser mesh of k-points may change the gradient by up to a quarter, or by 0.04 × 10²¹ V/m² where it is small."]}, "run_times": {"this_property": ["r²SCAN+rVV10 single point with electric field gradients, 2 runs (16 atoms): 17 s (192 k-points) and 26 s (432 k-points) on 16 vCPUs (AMD EPYC).", "r²SCAN+rVV10 single point (16 atoms, 192 k-points): 23 s on 16 vCPUs (AMD EPYC).", "Together these used 18 vCPU-minutes."]}}